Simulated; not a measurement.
{"property": "core-level binding energies and their shifts (XPS)", "surface": "hydroxylated hexagonal La₂O₃(0001), with 10.0 OH per nm²", "species": "SiMe3Cl (chlorotrimethylsilane), after a reaction on the surface. It is split into C3H9Si (bonded to the surface's O) and Cl (bonded to the surface's La). Within the adsorbate 1 Si–Cl bond opened. Within the slab 1 O–H bond opened and 1 O–H bond formed.", "structure_from": "r²SCAN+rVV10 in our DFT code relaxed it, after a search with a learned potential. That search was for the whole adsorbate and met this product on the way, so other products may lie lower, and the barrier to it wasn't calculated. In that functional it lies at -2.42 eV from the clean slab and the free adsorbate.", "series": ["Core levels of the products of the adsorption of trimethylsilyl compounds, Me3SiX, on hydroxylated hexagonal La₂O₃(0001), with 10.0 OH per nm², changing the group X", "Core levels of the products of the adsorption of the methylchlorosilanes on hydroxylated hexagonal La₂O₃(0001), with 10.0 OH per nm², changing the number of Cl", "Core levels of the products of the adsorption of SiMe3Cl on hydroxylated crystalline oxides, changing the oxide", "Core levels of the products of the adsorption of SiMe3Cl on hexagonal La₂O₃(0001), changing how the surface is ended"], "slab": "The slab was cut from the bulk crystal, with 2 layers of five planes, of which the lowest is held. Water was split on it, at places that were sought with the learned potential PET-MAD and ranked in r²SCAN+rVV10. Its top layer is an oxyhydroxide, with one OH in twelve buried. Its back is bare and relaxed. Here its cell has 60 O, 36 La, 21 H, Si, 3 C and Cl in all, on 1.20 nm², which makes 0.83 of the added species per nm². The ending has many forms. This is the lowest that a search found in this cell, and an adsorbate may bring about a lower one. The clean face is metastable, as a rearranged form of a slab of 108 atoms lies about 0.2 eV lower in r²SCAN+rVV10.", "definition": "A binding energy is the energy that takes one electron out of that atom's core shell, with the other electrons relaxed and the nuclei held, as in the main line of an X-ray photoelectron spectrum (XPS). It counts from the clean face's vacuum level, with the substrate's own lines held where they are on the clean face, as spectra are aligned in practice. A measured spectrum counts from the sample's Fermi level, and so lies several eV lower, so it's the distances between the lines here, the substrate's included, that compare with one. A shift is this line less the other, so that a positive one is a higher binding energy. Its initial-state part is the change in the depth of the shell's Kohn–Sham level without a hole, and its final-state part is the rest, which is negative where the hole is better screened. Satellites, multiplets and vibrations are left out.", "method": "Plane-wave PAW DFT in VASP 6.6.1, in r²SCAN, HSE06 and PBEsol, all on that one structure, with a cutoff of 450 eV, real-space projectors, Gaussian smearing of 0.05 eV, the Γ point, and the Coulomb kernel cut off across the vacuum. The PAW files are O, La, H, Si_GW, C and Cl_GW. Each energy is the difference of two self-consistent total energies, with and without the hole (ΔSCF). The hole is spherical and has no spin, and the rest of the core is frozen. The runs have no spin. The electron leaves the slab. Our own classical correction turns the thin slab, with a hole in every cell, into a thick solid with one hole. It treats the hole as a charge in a layered dielectric (after Komsa and Pasquarello, Phys. Rev. Lett. 110, 095505, 2013), whose permittivity is the slab's own answer to a field in r²SCAN. With a hole the bands' fillings are held, with few or no empty bands, so VASP's warnings of too few bands and of their order are expected. The energy is minimised until a step gains under 3 meV, or for at most 16 steps (twice, if those still gain over 30), in PBEsol from the ground state's orbitals, and then in each other functional from the last one's. That aims at the state which grows out of the ground state, though where the hole pulls an empty level down, electrons can drift into it. Charges are Bader's, from critic2, and count the hole's own. They're only a rough guide to a shift, since a hole makes its atom's basin swell, and the border between two atoms of one element moves easily. So a species' gain of Bader electrons overstates what the hole draws from the slab, most of all where its atom is bonded to the surface. A bond here is a distance within about 0.4 Å of the sum of two covalent radii. For H that is 0.3 Å, so a line's fragment may be named without an H that bridges to the surface.", "scale": "The calculation gives only differences, so each functional is made to match one measured line of each element, which no shift depends on: Si 2p3/2 at 107.1 eV in SiH4 gas (our estimate from the 107.3 eV that Ozaki et al., 2016 give for Si 2p, which we take for the doublet's centre); Cl 2p3/2 at 207.39 eV in HCl gas (as given by Beach, 1985); C 1s at 290.84 eV in CH4 gas (as given by Wang and Chong, 2025); O 1s at 539.9 eV in H2O gas (as given by Ozaki et al., 2016).", "known_errors": "Our lab check was on OH, water and small molecules on oxides, half of them on TiO₂. r²SCAN missed 14 measured shifts between two lines of one element in one sample by 0.30 eV on average, or 11% of their mean size (HSE06 by 0.31 eV and PBEsol by 0.29 eV), and by 1.1 at most, and had the right sign in 14 of the 14 of 0.2 eV or more. It missed 4 distances between lines of unlike elements by 0.34 eV on average, or 0.16% (HSE06 by 0.26 eV and PBEsol by 0.53 eV), and by 0.5 at most. That met our own marks. It had no case like this one, with such a species on this sort of substrate, so these values' errors may be larger. On the molecules by which we chose the PAW files, r²SCAN's shifts differed on average from those of all-electron PySCF, whose whole core relaxes, by 0.18 eV for Si (7%; 6 molecules; 0.11 eV in the final-state part alone), 0.09 eV for Cl (3%; 7 molecules; 0.03 eV in the final-state part alone), 0.05 eV for C (1%; 10 molecules; 0.03 eV in the final-state part alone) and 0.03 eV for O (2%; 8 molecules; 0.05 eV in the final-state part alone). In tests on a few insulators and semiconductors, a line moved by 0.03 eV on average and 0.16 at most with the holes twice as far apart, at the same coverage (21 holes, in PBEsol); by 0.03 eV on average and 0.10 at most with a thicker slab (9 holes, in PBEsol); by 0.01 eV on average and 0.08 at most with a finer k-mesh (15 holes, in PBEsol); by 0.03 eV on average and 0.13 at most with a cutoff of 600 eV and exact projectors (9 holes, in r²SCAN). Between our thin slabs of one compound, the distance of the substrate's own lines from each other varies by up to about 0.4 eV (0.7 in SrTiO₃). No shift of a surface species from a free molecule was checked against measurements, and such a one also has the error of the face's vacuum level. The lines are for this coverage, and include the field of the species in the other cells. In three PBEsol tests outside metals, a quarter of the coverage moved a line by 0.14 to 0.37 eV, or 14 to 27% of the species' change to the vacuum level. A line also depends on its structure: bonds 0.02 Å shorter moved one molecule's Hf 4f by 0.22 eV.", "not_calculated": "La's line, which charge transfer splits in two.", "substrate": {"about": "Its own lines are of a hole on one atom near the clean slab's middle, which is only 6 Å under its outermost atoms, moved by their initial-state shifts to the mean of that element's atoms there.", "doubt": "The energy of the hole in O was slow to settle, so such a line, and the shifts from it, are less sure.", "binding_energy_eV": {"O 1s": {"r²SCAN": 532.08, "HSE06": 532.0, "PBEsol": 532.34}}, "standard_deviation_of_those_atoms'_levels_in_r²SCAN_eV": {"O": 0.11}, "electronic_permittivity_in_the_slab's_middle_in_r²SCAN": 4.2, "change_of_the_vacuum_level_from_the_clean_face's_in_r²SCAN_eV": 0.72}, "lines": [{"line": "Si 2p3/2", "atom": "Si1", "which_is": "Si in C3H9Si, bonded to 3 C, and to O of the surface", "atoms_like_it_with_itself": 1, "bond_lengths_ang": {"C": [1.88, 1.88, 1.88], "surface O": [1.63]}, "height_over_the_clean_face's_outermost_heavy_atom_ang": 1.5, "doubt": "Its energy was slow to settle, as La₂O₃'s is without a hole too, and so is a little less sure.", "binding_energy_eV": {"r²SCAN": 104.28, "HSE06": 104.3, "PBEsol": 104.22}, "shifts": [{"from": "free SiMe3Cl's Si bonded to 3 C and Cl", "eV": {"r²SCAN": -2.64, "HSE06": -2.65, "PBEsol": -2.68}, "initial-state_part_in_r²SCAN_eV": -1.64, "final-state_part_in_r²SCAN_eV": -1.0}], "in_r²SCAN": {"bader_charge_without_and_with_the_hole_e": [2.91, 2.26], "species'_gain_of_bader_electrons_with_the_hole": 0.27, "correction_for_the_hole's_images_already_included_eV": 3.32}}, {"line": "Cl 2p3/2", "atom": "Cl2", "which_is": "Cl, bonded to 2 La of the surface", "atoms_like_it_with_itself": 1, "bond_lengths_ang": {"surface La": [3.18, 3.27]}, "hydrogen_bonds": ["accepted from O, 2.34 Å from the H", "accepted from O, 2.56 Å from the H", "accepted from O, 2.56 Å from the H"], "height_over_the_clean_face's_outermost_heavy_atom_ang": 0.9, "doubt": "Its energy was slow to settle, as La₂O₃'s is without a hole too, and so is a little less sure.", "binding_energy_eV": {"r²SCAN": 201.43, "HSE06": 201.39, "PBEsol": 201.51}, "shifts": [{"from": "free SiMe3Cl's Cl bonded to Si", "eV": {"r²SCAN": -3.89, "HSE06": -3.91, "PBEsol": -3.81}, "initial-state_part_in_r²SCAN_eV": -2.37, "final-state_part_in_r²SCAN_eV": -1.52}], "in_r²SCAN": {"bader_charge_without_and_with_the_hole_e": [-0.81, 0.0], "species'_gain_of_bader_electrons_with_the_hole": 0.16, "correction_for_the_hole's_images_already_included_eV": 3.15}}, {"line": "C 1s", "atom": "C3", "which_is": "C in C3H9Si, bonded to 3 H and Si", "atoms_like_it_with_itself": 3, "bond_lengths_ang": {"H": [1.09, 1.09, 1.1], "Si": [1.88]}, "height_over_the_clean_face's_outermost_heavy_atom_ang": 1.6, "doubt": "Its energy was slow to settle, as La₂O₃'s is without a hole too, and so is a little less sure.", "binding_energy_eV": {"r²SCAN": 287.84, "HSE06": 287.88, "PBEsol": 287.83}, "shifts": [{"from": "free SiMe3Cl's C bonded to 3 H and Si", "eV": {"r²SCAN": -2.3, "HSE06": -2.29, "PBEsol": -2.37}, "initial-state_part_in_r²SCAN_eV": -1.13, "final-state_part_in_r²SCAN_eV": -1.17}], "in_r²SCAN": {"bader_charge_without_and_with_the_hole_e": [-0.75, -1.39], "species'_gain_of_bader_electrons_with_the_hole": 0.11, "range_of_the_like_atoms'_initial-state_shifts_from_this_one_eV": [-0.03, 0.23], "correction_for_the_hole's_images_already_included_eV": 3.32}}, {"line": "O 1s", "atom": "O4", "which_is": "surface O bonded to 3 La, and to Si of the species", "atoms_like_it_with_itself": 1, "bond_lengths_ang": {"La": [2.51, 2.66, 2.83], "species Si": [1.63]}, "height_over_the_clean_face's_outermost_heavy_atom_ang": -0.1, "doubt": "Its energy was slow to settle, as La₂O₃'s is without a hole too, and so is a little less sure.", "binding_energy_eV": {"r²SCAN": 533.77, "HSE06": 533.72, "PBEsol": 533.86}, "shifts": [{"from": "the substrate's own line", "eV": {"r²SCAN": 1.69, "HSE06": 1.72, "PBEsol": 1.52}, "initial-state_part_in_r²SCAN_eV": 0.8, "final-state_part_in_r²SCAN_eV": 0.89}], "in_r²SCAN": {"bader_charge_without_and_with_the_hole_e": [-1.56, -0.91], "correction_for_the_hole's_images_already_included_eV": 3.13}}, {"line": "O 1s", "atom": "O5", "which_is": "surface O bonded to 2 H and 2 La", "atoms_like_it_with_itself": 1, "bond_lengths_ang": {"H": [0.96, 1.02], "La": [2.8, 3.09]}, "hydrogen_bonds": ["donated to O, 1.58 Å from the H"], "height_over_the_clean_face's_outermost_heavy_atom_ang": 0.1, "doubt": "Its energy was slow to settle, as La₂O₃'s is without a hole too, and so is a little less sure.", "binding_energy_eV": {"r²SCAN": 536.84, "HSE06": 536.82, "PBEsol": 536.69}, "shifts": [{"from": "the substrate's own line", "eV": {"r²SCAN": 4.76, "HSE06": 4.82, "PBEsol": 4.35}, "initial-state_part_in_r²SCAN_eV": 2.62, "final-state_part_in_r²SCAN_eV": 2.14}], "in_r²SCAN": {"bader_charge_without_and_with_the_hole_e": [-1.38, -0.85], "correction_for_the_hole's_images_already_included_eV": 3.09}}], "agreement_of_the_functionals": {"shifts_whose_sign_they_agree_on": 5, "shifts_whose_sign_they_disagree_on": 0, "their_mean_span": "0.18 eV, or 6% of the shifts' mean size"}, "clean_face's_top_atoms'_binding_energies_in_r²SCAN_eV": ["O bonded to H and 2 La, 0.0 Å deep: 534.17", "O bonded to H and 3 La, 0.3 Å deep: 534.66", "O bonded to 4 La, 2.4 Å deep: 532.16", "O bonded to 6 La, 3.3 Å deep: 531.82", "O bonded to 5 La, 3.2 Å deep: 531.90"], "structure": {"about": "In Å, with z along the outward normal. The atoms with lines are numbered, and the rest of the species and the slab's nearest atoms follow.", "cell_ang": [[11.786, 0.0, 0.0], [-5.893, 10.207, 0.0], [0.0, 0.0, 25.0]], "atoms": ["Si1 0.00 0.00 0.00", "Cl2 4.42 1.50 -0.59", "C3 -1.23 -1.41 0.11", "O4 0.26 0.41 -1.56", "O5 -1.17 4.04 -1.36", "H -1.36 -1.74 1.14", "H -2.21 -1.11 -0.27", "H -0.91 -2.29 -0.47", "C -0.68 1.49 0.92", "H -0.89 1.27 1.97", "H 0.04 2.31 0.90", "H -1.62 1.83 0.48", "C 1.56 -0.57 0.88", "H 2.40 0.12 0.75", "H 1.36 -0.65 1.95", "H 1.87 -1.56 0.54", "H -0.96 3.71 -0.47", "H -1.67 4.92 -1.22", "H 2.65 -0.91 -1.28", "H -3.65 0.65 -0.73", "H 5.58 -0.34 -1.45", "La -1.48 1.46 -3.03", "O -3.37 0.66 -1.65", "H 6.10 3.40 -0.94", "H 2.82 3.46 -0.97", "O -2.49 6.25 -1.44", "O 0.34 -3.86 -2.16", "H -3.11 6.55 -0.76", "La 2.28 1.44 -2.94", "H 0.38 -4.51 -1.44", "La 0.75 4.95 -3.18", "La 0.42 -1.80 -3.31", "O 2.62 -0.99 -2.24", "O -1.41 5.52 -3.97", "H -0.13 6.85 -0.87", "H 2.61 6.27 -1.44", "O 2.99 6.45 -2.31", "O -1.63 -0.75 -3.70", "O 5.90 -0.58 -2.33", "O 0.33 2.72 -3.76"]}, "run_times": ["the ground state of a slab in VASP, in PBEsol and then r²SCAN and then HSE06, with its answer to a field (122 atoms): 5,656 s on 16 vCPUs (AMD EPYC).", "a core hole of a slab in VASP, in PBEsol and then r²SCAN and then HSE06, 5 runs (122 atoms): 1,635 to 3,350 s each on 16 vCPUs (AMD EPYC, Intel Xeon)."]}